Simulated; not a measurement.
{"formula": "BaAl2Si2O8", "space_group": "P-3", "property": "effective masses", "method": {"name": "r²SCAN without spin–orbit coupling or phonons, as the bare bands' conductivity masses, averaged over each edge's carriers at 300 K", "program": "The DFT code and BoltzTraP2 26.3.1"}, "notes": ["A carrier's mass is the harmonic mean over directions.", "The distance to the next band is the least at one k-point, among the states within 0.1 eV of the edge.", "The remaining notes are on the crystal's structure and ground state.", "The gap in r²SCAN is typically 20 to 30% too narrow, by our tests."], "caution": "Some of these results are doubtful; see the notes after them.", "structure": {"cell": {"a": 5.299, "c": 7.822}, "sites": [["Ba", "1a", 0, 0, 0], ["Al", "2d", "1/3", "2/3", 0.2951], ["Si", "2d", "1/3", "2/3", 0.7158], ["O", "2d", "1/3", "2/3", 0.5128], ["O", "6g", 0.0112, 0.4387, 0.7925]], "relaxed_in": "r²SCAN", "starting_structure": "a calculated one from the Materials Project"}, "values": {"electron_mass_mₑ": 0.51, "electron_masses_by_direction_mₑ": {"in the ab plane": 0.5, "along c": 0.52}, "electron_density_of_states_mass_mₑ": 0.5, "effective_density_of_conduction_states_at_300_K_per_cm3": 8.8e+18, "conduction_bottom_at": "Γ", "distance_to_the_next_conduction_band_eV": 1.69, "hole_mass_mₑ": 8.1, "hole_masses_by_direction_mₑ": {"in the ab plane": 23, "along c": 3.5}, "hole_density_of_states_mass_mₑ": 16, "effective_density_of_valence_states_at_300_K_per_cm3": 1.6e+21, "valence_top_at": "A", "distance_to_the_next_valence_band_eV": 0.0}, "ground_state": {"method": "r²SCAN", "program": "dft", "energy_above_hull_meV_per_atom": 0, "magnetic_order": "none"}, "notes_on_the_results": {"notes": ["Two bands meet at the valence top."], "on_the_method": {"known_error": "We have no test on bands as narrow as its holes', whose masses depend strongly on the functional, and whose real carriers often hop as small polarons, while in our tests the electrons' masses of 12 semiconductors were 8% off HSE06's."}}, "run_times": {"this_property": ["r²SCAN single point with band energies (13 atoms, 48 k-points, bands at 52 k-points): 5 s on 4 vCPUs (AMD EPYC).", "r²SCAN single point with band energies, 4 runs (13 atoms, 48 k-points): from 6 s (bands at 158 k-points) to 12 s (bands at 320 k-points) on 16 vCPUs, summing to 36 s.", "BoltzTraP2, band interpolation and Boltzmann transport (13 atoms, 7 bands, 468 irreducible k-points): 6 s on 4 vCPUs (Intel Xeon).", "Together these used 10 vCPU-minutes."]}}